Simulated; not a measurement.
{"formula": "Sc4Ru2ZnSn", "space_group": "R-3m", "property": "Bader charges", "method": {"name": "r²SCAN, with Bader's analysis of the density", "program": "our DFT code", "known_error": "In our tests on over 100 crystals, our DFT code's and VASP's mean charges of an element differed by 0.01 e in the median, and by about 0.3 e at most, in perchlorates, where our DFT code's match a calculation with all the electrons."}, "notes": ["A Bader charge is not an oxidation state: in a salt it's usually smaller, and in an alloy it also counts how the atoms share the space.", "Our own script averages the atoms' charges, and gives any maximum of the density on a bond between two like atoms of a non-metal or metalloid to those atoms.", "Electrons between the atoms, as in an electride, count as an atom's unless the density has a maximum there.", "The values leave out spin–orbit coupling."], "structure": {"cell": {"a": 4.669, "c": 23.026}, "sites": [["Sc", "6c", 0, 0, 0.1198], ["Sc", "6c", 0, 0, 0.3708], ["Ru", "6c", 0, 0, 0.2496], ["Zn", "3a", 0, 0, 0], ["Sn", "3b", 0, 0, 0.5]], "relaxed_in": "r²SCAN", "starting_structure": "a calculated one from the Alexandria database"}, "values": {"mean_charges_e": {"Sc": 1.48, "Ru": -1.9, "Zn": -0.92, "Sn": -1.22}, "mean_basin_volumes_Å3": {"Sc": 11.0, "Ru": 27.1, "Zn": 19.8, "Sn": 26.9}}, "ground_state": {"method": "r²SCAN", "program": "our DFT code", "energy_above_hull_meV_per_atom": 67, "magnetic_order": "none"}, "run_times": {"this_property": ["Our DFT code, r²SCAN single point with Bader charges (8 atoms, 784 k-points): 27 s on 4 vCPUs (AMD EPYC)."]}}